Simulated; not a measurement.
{"formula": "Rb2CdNp3S8", "space_group": "Cm", "property": "orbital make-up of the electronic states", "method": {"name": "r²SCAN+rVV10, with Löwdin's projections of the states", "program": "our DFT code", "known_error": "In our tests on 61 crystals, our DFT code and VASP agreed within 0.05 eV on a centre and 1 point on a share nine times in ten, but another choice of orbitals often changes a share by 10 to 60% of itself, and typically moves a centre by 0.1 eV, or by 0.3 for an early metal's d and 0.7 for a metal's p."}, "notes": ["Our DFT code projects the states on free atoms' orbitals, made orthogonal by Löwdin's method, and our own script averages over energy, so counts and shares are approximate.", "A shell's centre is the mean energy of the middle 80% of its filled states, over all its element's atoms, and its marks are the means around their 10% and 90% points. Its count includes its share of the bonds, so a formally empty shell has one too.", "In our tests against measurement (in arXiv:1505.05245 and arXiv:2007.11150), r²SCAN put the d states of Zn and Cd 1.6 to 3.2 eV too high.", "Energies are from the valence-band top, and states are counted down to −12 eV, or −17 for Rb 4p, Cd 4d, Np 6d and S 3p. A shell may have gaps between its marks, so its centre is a mean and needn't be a level. Weight in a distant band can pull a mark far out, and the centre too.", "In reality the 5f states of Np are much changed by spin–orbit coupling and by correlation, which are left out, so their figures are only a rough guide.", "The shares of the highest filled and the lowest empty state are means over any states that are degenerate with them. Those within 0.3 eV can differ, since a flatter band nearby can outweigh that state.", "The rest of the states lies in shells that aren't named, such as most elements' outer s, or in no orbital, as between the atoms. Most metals' empty p shells aren't projected on, so their neighbours' counts and shares take in part of that weight.", "The d shell of Np is wide enough to take in part of the neighbours' states, so its weight in the filled states can be too high.", "These states are calculated without spin–orbit coupling, which would split Rb 4p.", "The remaining notes are on the crystal's structure and ground state.", "A partly filled 5f shell has several states in r²SCAN, and a calculation can end in one that is up to 0.1 eV per atom above the lowest, with another gap and another ranking of the magnetic orders. An order of the 5f electrons can distort a crystal far more here than it really does: in our tests it strained a cubic one by 3.5%.", "The ground state's moments on neptunium are the spins alone, without the orbital moments that spin–orbit coupling brings. The real moments on neptunium, and their order, may be quite different, or they may vanish.", "r²SCAN puts the filled 5f levels of neptunium too high and the empty ones too low, so the real gap may be much wider than r²SCAN's.", "r²SCAN+rVV10 can choose the wrong magnetic order, or give one to a crystal that really has none."], "caution": "The crystal's structure or ground state is in some doubt; see the notes after the results.", "structure": {"cell": {"a": 13.777, "b": 8.005, "c": 9.654, "beta": 123.43}, "sites": [["Rb", "2a", 0, 0, 0], ["Rb", "2a", 0.3248, 0, 0.0406], ["Cd", "2a", 0.512, 0, 0.5313], ["Np", "2a", 0.0017, 0, 0.4887], ["Np", "4b", 0.2541, 0.2529, 0.4926], ["S", "2a", 0.2388, 0, 0.6655], ["S", "2a", 0.2729, 0, 0.3237], ["S", "2a", 0.7388, 0, 0.6712], ["S", "2a", 0.7658, 0, 0.3106], ["S", "4b", 0.0211, 0.2415, 0.3131], ["S", "4b", 0.4894, 0.2663, 0.681]], "relaxed_in": "r²SCAN+rVV10", "starting_structure": "a calculated one from the Alexandria database"}, "values": {"filled_shells": {"Rb 4p": {"electrons_per_atom": 6.0, "centre_eV": -10.63, "lower_mark_eV": -11.0, "upper_mark_eV": -10.5}, "Cd 4d": {"electrons_per_atom": 10.0, "centre_eV": -7.92, "lower_mark_eV": -8.0, "upper_mark_eV": -7.9}, "Np 6d": {"electrons_per_atom": 2.3, "centre_eV": null, "lower_mark_eV": null, "upper_mark_eV": -1.7}, "Np 5f": {"electrons_per_atom": 3.9, "centre_eV": -0.81, "lower_mark_eV": -2.0, "upper_mark_eV": -0.2}, "S 3p": {"electrons_per_atom": 4.6, "centre_eV": -2.07, "lower_mark_eV": -3.4, "upper_mark_eV": -1.0}}, "shares_within_0.3_eV_of_the_valence_band_top_percent": {"Np 5f": 69, "S 3p": 28, "Np 6d": 1, "the rest": 2}, "shares_within_0.3_eV_of_the_conduction_band_bottom_percent": {"Np 5f": 87, "Np 6d": 5, "S 3p": 5, "the rest": 3}, "shares_of_the_highest_filled_state_percent": {"Np 5f": 61, "S 3p": 37, "the rest": 2}, "shares_of_the_lowest_empty_state_percent": {"Np 5f": 94, "S 3p": 2, "the rest": 4}, "other_spins_edge_below_the_valence_band_top_eV": 0.66, "other_spins_edge_above_the_conduction_band_bottom_eV": 0.81, "top_and_bottom_have_opposite_spins": false}, "ground_state": {"method": "r²SCAN+rVV10", "program": "our DFT code", "energy_above_hull_meV_per_atom": null, "magnetic_order": "ferromagnetic", "kind_of_order_is_decided_in_this_method": false}, "notes_on_the_results": {"notes": ["Part of Np 6d lies far down, among the s bands, which pull its lower mark down to −12.0 eV, and can pull its centre too, which comes out at −4.22 eV, so neither is given as a value.", "The highest energy at which Rb 4p holds most of the states is −10.32 eV, and the next band begins 2.35 eV above that.", "The remaining notes are on the crystal's structure and ground state.", "The crystal's relaxation began in space group R3m with 14 atoms in the primitive cell, and didn't keep that symmetry.", "The magnetic order is undecided, since the lowest states are too close to rank with confidence.", "The f electrons can settle in several states here, and a plain start needn't reach the lowest. So after a first relaxation and search of the magnetic orders, our DFT code searched for it, on coarse settings and with no symmetry imposed. The r²SCAN+rVV10 structure and order were then found again, starting from that search's orbitals. A lower state may still exist, as in a larger cell. The crystal isn't compared with competing phases, since their orbitals weren't searched in that way. The ground state wasn't run with spin–orbit coupling."]}, "run_times": {"this_property": ["Our DFT code, r²SCAN+rVV10 single point with density of states (14 atoms, 5×5×5 k-mesh, 9×9×9 k-mesh for the density of states, spin-polarised): 6.1 min on 16 vCPUs (Intel Xeon)."]}}